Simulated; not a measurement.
{"formula": "BaEuGa4O8", "space_group": "Imm2", "property": "plasma frequency and Fermi velocity", "method": {"name": "r²SCAN", "program": "The DFT code and BoltzTraP2 26.3.1", "known_error": "In our tests on 28 metals, its plasma frequencies missed the measured ones by 13% in the median and were mostly too high, most of all in the magnets Fe and FeSn, at 1.7 and 2.6 times the measured."}, "notes": ["BoltzTraP2 interpolated the bands from 450 irreducible k-points. The sums over the Fermi surface are at 300 K, without spin–orbit coupling. The plasma frequency is Drude's, unscreened. All electrons are taken to have one mean free path λ, which isn't calculated. Correlations that make electrons heavier are left out.", "r²SCAN puts europium's filled 4f states too high, so the real crystal may be a semiconductor, with no Fermi surface.", "These are the figures of the magnetic order that is given, and can change much with that order.", "The remaining notes are on the crystal's structure and ground state.", "r²SCAN can make the volume of a compound of divalent Eu 5% too small.", "r²SCAN can choose the wrong magnetic order in a metal."], "caution": "The crystal's structure or ground state is in some doubt; see the notes after the results.", "structure": {"cell": {"a": 8.397, "b": 9.28, "c": 5.234}, "sites": [["Ba", "2a", 0, 0, 0], ["Eu", "2b", 0, 0.5, 0.4317], ["Ga", "8e", 0.2075, 0.3325, 0.9596], ["O", "4c", 0.2013, 0, 0.5813], ["O", "4d", 0, 0.3225, 0.075], ["O", "8e", 0.2108, 0.3328, 0.6066]], "relaxed_in": "r²SCAN", "starting_structure": "a calculated one from the Open Quantum Materials Database"}, "values": {"plasma_frequency_eV": 1.13, "rms_fermi_velocity_1e5_m_per_s": 1.47, "resistivity_times_mean_free_path_1e-16_ohm_m2": 170, "lowest_plasma_frequency_eV": 1.06, "highest_plasma_frequency_eV": 1.17, "resistivity_times_mean_free_path_along_best_axis_1e-16_ohm_m2": 164, "resistivity_times_mean_free_path_along_worst_axis_1e-16_ohm_m2": 182, "spin_polarisation_of_current_percent": -34}, "ground_state": {"method": "r²SCAN", "program": "dft", "energy_above_hull_meV_per_atom": 12, "magnetic_order": "ferromagnetic", "kind_of_order_is_decided_in_this_method": false}, "notes_on_the_results": {"notes": ["The plasma frequency is 1.17 eV along c, 1.15 along b and 1.06 along a, with a root mean square of 1.13.", "The resistivity times λ is 164 × 10⁻¹⁶ Ω m² along b, 166 along c and 182 along a, with a harmonic mean of 170.", "The mean plasma frequency is 0.65 eV for the majority spin and 0.92 eV for the minority spin, which add in squares. In these sums the two spins have 0.32 and 0.01 states per eV and atom, with root-mean-square velocities of 0.86 and 6.10 × 10⁵ m/s. With one relaxation time, the current's spin polarisation is 34%, in favour of the minority spin.", "The remaining notes are on the crystal's structure and ground state.", "Going by its formulas, the lowest mixture of competing phases holds more trivalent Eu than the crystal does. r²SCAN binds that ion too weakly, and so puts the crystal too low against that mixture.", "The magnetic order is undecided, since the lowest states are too close to rank with confidence.", "r²SCAN puts europium's filled 4f states too high, which often closes a gap, and then makes its magnetic order unreliable. In that functional the crystal's electrons nearly fill whole bands, so the real one may well be a semiconductor."]}, "run_times": {"this_property": ["r²SCAN single point with band energies, 5 runs (14 atoms, 576 k-points, spin-polarised): from 39 s (bands at 71 k-points) to 2.1 min (bands at 450 k-points) on 16 vCPUs, summing to 6.0 min.", "BoltzTraP2, band interpolation and Boltzmann transport, 3 runs (14 atoms, 9 bands): from 8 s (71 irreducible k-points) to 8 s (450 irreducible k-points) on 4 vCPUs (Intel Xeon), summing to 24 s.", "Together these used 98 vCPU-minutes."]}}